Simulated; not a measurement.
{"formula": "Ba4Bi3MgO12", "space_group": "Im-3m", "property": "plasma frequency and Fermi velocity", "method": {"name": "r²SCAN", "program": "The DFT code and BoltzTraP2 26.3.1", "known_error": "In our tests on 28 metals, its plasma frequencies missed the measured ones by 13% in the median and were mostly too high, most of all in the magnets Fe and FeSn, at 1.7 and 2.6 times the measured."}, "notes": ["BoltzTraP2 interpolated the bands from 35 irreducible k-points. The sums over the Fermi surface are at 300 K, without spin–orbit coupling. The plasma frequency is Drude's, unscreened. All electrons are taken to have one mean free path λ, which isn't calculated. Correlations that make electrons heavier are left out."], "caution": "The crystal's structure or ground state is in some doubt; see the notes after the results.", "structure": {"cell": {"a": 8.501}, "sites": [["Ba", "8c", 0.25, 0.25, 0.25], ["Bi", "6b", 0, 0.5, 0.5], ["Mg", "2a", 0, 0, 0], ["O", "12d", 0.25, 0, 0.5], ["O", "12e", 0.2533, 0, 0]], "relaxed_in": "r²SCAN", "starting_structure": "a calculated one from the Materials Project"}, "values": {"plasma_frequency_eV": 2.35, "rms_fermi_velocity_1e5_m_per_s": 6.46, "resistivity_times_mean_free_path_1e-16_ohm_m2": 57.5}, "ground_state": {"method": "r²SCAN", "program": "dft", "energy_above_hull_meV_per_atom": 14, "magnetic_order": "none"}, "notes_on_the_results": {"notes": ["On their own k-mesh, these sums have 0.078 states per eV and atom at the Fermi level.", "The remaining notes are on the crystal's structure and ground state.", "By the formula's charges, its Bi has a partly filled s shell, so in the real crystal those ions may split into two valences and open a gap. In our tests BaBiO₃, SrBiO₃ and BiO₂ were metals with one Bi site, but had gaps in lower forms with two."]}, "run_times": {"this_property": ["r²SCAN single point with band energies, 3 runs (20 atoms, 6×6×6 k-mesh): from 8 s (bands at 20 k-points) to 28 s (bands at 320 k-points) on 16 vCPUs (AMD EPYC), summing to 46 s.", "BoltzTraP2, band interpolation and Boltzmann transport, 2 runs (20 atoms, 2 bands): 3 s (35 irreducible k-points) and 4 s (20 irreducible k-points) on 4 vCPUs (Intel Xeon).", "Together these used 13 vCPU-minutes."]}}